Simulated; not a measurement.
{"formula": "Rb2LiSn4", "space_group": "P-1", "property": "electric field gradients and quadrupole couplings", "method": {"name": "r²SCAN", "program": "dft", "known_error": "In our tests on 74 crystals, 83 quadrupole couplings of various elements lay typically 10% from the measured ones, and within 25% four times in five, though small ones can be far off."}, "notes": ["The gradients are for atoms at rest. Vzz is the tensor's principal value of largest size. A coupling is the size of eQVzz/h, for the isotope's tabulated quadrupole moment Q (Stone, IAEA, INDC(NDS)-0833, 2021). A site's number counts its element's sites in the structure's order.", "Spin–orbit coupling is left out, which can move the gradients at and beside Sn. In our tests it moved some heavy elements' by next to nothing, and Bi's in Bi₂Se₃ by over half.", "The remaining notes are on the crystal's structure and ground state.", "The gap in r²SCAN is typically 20 to 30% too narrow, by our tests."], "caution": "Some of these results are doubtful; see the notes after them.", "values": {"sites": {"Rb1": {"Vzz_1e21_V_per_m2": 2.3, "asymmetry": 0.85, "isotope": "87Rb", "quadrupole_coupling_size_MHz": 7.41, "highest_NQR_line_MHz": 4.13}, "Rb2": {"Vzz_1e21_V_per_m2": 3.23, "asymmetry": 0.91, "isotope": "87Rb", "quadrupole_coupling_size_MHz": 10.4, "highest_NQR_line_MHz": 5.89}, "Rb3": {"Vzz_1e21_V_per_m2": -1.62, "asymmetry": 0.95, "isotope": "87Rb", "quadrupole_coupling_size_MHz": 5.22, "highest_NQR_line_MHz": 2.98}, "Rb4": {"Vzz_1e21_V_per_m2": -0.99, "asymmetry": 0.31, "isotope": "87Rb", "quadrupole_coupling_size_MHz": 3.2, "highest_NQR_line_MHz": 1.62}, "Rb5": {"Vzz_1e21_V_per_m2": 1.41, "asymmetry": 0.72, "isotope": "87Rb", "quadrupole_coupling_size_MHz": 4.55, "highest_NQR_line_MHz": 2.46}, "Rb6": {"Vzz_1e21_V_per_m2": -1.18, "asymmetry": 0.22, "isotope": "87Rb", "quadrupole_coupling_size_MHz": 3.8, "highest_NQR_line_MHz": 1.91}, "Rb7": {"Vzz_1e21_V_per_m2": -2.91, "asymmetry": 0.27, "isotope": "87Rb", "quadrupole_coupling_size_MHz": 9.4, "highest_NQR_line_MHz": 4.75}, "Rb8": {"Vzz_1e21_V_per_m2": -2.92, "asymmetry": 0.6, "isotope": "87Rb", "quadrupole_coupling_size_MHz": 9.42, "highest_NQR_line_MHz": 4.98}, "Li1": {"Vzz_1e21_V_per_m2": -0.076, "asymmetry": 0.48, "Vzz_axis": "at 49° to its shortest bond (to Sn)", "isotope": "7Li", "quadrupole_coupling_size_MHz": 0.073, "highest_NQR_line_MHz": 0.038}, "Li2": {"Vzz_1e21_V_per_m2": -0.076, "asymmetry": 0.49, "Vzz_axis": "at 57° to its shortest bond (to Sn)", "isotope": "7Li", "quadrupole_coupling_size_MHz": 0.073, "highest_NQR_line_MHz": 0.038}, "Li3": {"Vzz_1e21_V_per_m2": -0.075, "asymmetry": 0.51, "Vzz_axis": "at 47° to its shortest bond (to Sn)", "isotope": "7Li", "quadrupole_coupling_size_MHz": 0.073, "highest_NQR_line_MHz": 0.038}, "Li4": {"Vzz_1e21_V_per_m2": -0.071, "asymmetry": 0.57, "Vzz_axis": "at 48° to its shortest bond (to Sn)", "isotope": "7Li", "quadrupole_coupling_size_MHz": 0.069, "highest_NQR_line_MHz": 0.036}, "Sn1": {"Vzz_1e21_V_per_m2": -12.4, "asymmetry": 0.84}, "Sn2": {"Vzz_1e21_V_per_m2": 12.7, "asymmetry": 0.89}, "Sn3": {"Vzz_1e21_V_per_m2": -13.6, "asymmetry": 0.61}, "Sn4": {"Vzz_1e21_V_per_m2": 12.2, "asymmetry": 1.0}, "Sn5": {"Vzz_1e21_V_per_m2": -13.1, "asymmetry": 0.64}, "Sn6": {"Vzz_1e21_V_per_m2": 12.5, "asymmetry": 0.9}, "Sn7": {"Vzz_1e21_V_per_m2": 12.8, "asymmetry": 0.9}, "Sn8": {"Vzz_1e21_V_per_m2": -13.0, "asymmetry": 0.72}, "Sn9": {"Vzz_1e21_V_per_m2": 13.0, "asymmetry": 0.88}, "Sn10": {"Vzz_1e21_V_per_m2": -12.5, "asymmetry": 0.81}, "Sn11": {"Vzz_1e21_V_per_m2": 11.9, "asymmetry": 0.97}, "Sn12": {"Vzz_1e21_V_per_m2": -13.0, "asymmetry": 0.67}, "Sn13": {"Vzz_1e21_V_per_m2": 12.3, "asymmetry": 0.98}, "Sn14": {"Vzz_1e21_V_per_m2": -13.2, "asymmetry": 0.67}, "Sn15": {"Vzz_1e21_V_per_m2": -13.2, "asymmetry": 0.67}, "Sn16": {"Vzz_1e21_V_per_m2": 12.4, "asymmetry": 0.79}}}, "structure": {"cell": {"a": 9.764, "b": 14.889, "c": 15.037, "alpha": 97.36, "beta": 103.61, "gamma": 102.45}, "sites": [["Rb", "2i", 0.0064, 0.1312, 0.3707], ["Rb", "2i", 0.0374, 0.3968, 0.1266], ["Rb", "2i", 0.1036, 0.9084, 0.9346], ["Rb", "2i", 0.1608, 0.4665, 0.4381], ["Rb", "2i", 0.3409, 0.04, 0.5652], ["Rb", "2i", 0.3963, 0.5944, 0.0621], ["Rb", "2i", 0.468, 0.3503, 0.6154], ["Rb", "2i", 0.4868, 0.8839, 0.1139], ["Li", "2i", 0.2041, 0.2481, 0.9544], ["Li", "2i", 0.2053, 0.7525, 0.4537], ["Li", "2i", 0.291, 0.5441, 0.749], ["Li", "2i", 0.2981, 0.047, 0.249], ["Sn", "2i", 0.0065, 0.0977, 0.8056], ["Sn", "2i", 0.0027, 0.8655, 0.3858], ["Sn", "2i", 0.0925, 0.3486, 0.6467], ["Sn", "2i", 0.1032, 0.7425, 0.1123], ["Sn", "2i", 0.1492, 0.399, 0.8556], ["Sn", "2i", 0.1558, 0.6391, 0.2683], ["Sn", "2i", 0.2428, 0.2335, 0.2407], ["Sn", "2i", 0.2491, 0.6894, 0.6395], ["Sn", "2i", 0.2545, 0.24, 0.7701], ["Sn", "2i", 0.258, 0.852, 0.3044], ["Sn", "2i", 0.3266, 0.7367, 0.8524], ["Sn", "2i", 0.3685, 0.1393, 0.0994], ["Sn", "2i", 0.389, 0.8854, 0.7426], ["Sn", "2i", 0.4186, 0.3506, 0.1398], ["Sn", "2i", 0.4777, 0.2, 0.3985], ["Sn", "2i", 0.4883, 0.3916, 0.3535]], "relaxed_in": "r²SCAN", "starting_structure": "a calculated one from the Materials Project"}, "ground_state": {"method": "r²SCAN", "program": "dft", "energy_above_hull_meV_per_atom": 0, "magnetic_order": "none"}, "notes_on_the_results": {"notes": ["Where the asymmetry is near 1, Vzz's sign and axis say little."]}, "run_times": {"this_property": ["r²SCAN single point with electric field gradients (56 atoms, 24 k-points): 3.4 min on 16 vCPUs (Intel Xeon)."]}}